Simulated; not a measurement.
{"formula": "ScRuPdGa", "space_group": "F-43m", "property": "Mössbauer parameters", "of": {"nucleus": "99Ru"}, "method": {"name": "r²SCAN", "program": "dft", "known_error": "In our tests its isomer shifts missed 11 measured ones by 0.06 mm/s on average, of a range of 1.9."}, "notes": ["The parameters are for atoms at rest. Velocities are for the γ ray of 89.4 keV.", "The isomer shift is against Ru metal, from the density at the nucleus by a straight line that is fitted to the measured shifts of 11 sites. Four of those are complex ions, which we calculated in salts of our own choice."], "structure": {"cell": {"a": 6.231}, "sites": [["Sc", "4a", 0, 0, 0], ["Ru", "4c", 0.25, 0.25, 0.25], ["Pd", "4d", 0.75, 0.75, 0.75], ["Ga", "4b", 0.5, 0.5, 0.5]], "relaxed_in": "r²SCAN", "starting_structure": "a calculated one from the Open Quantum Materials Database"}, "values": {"sites": {"Ru": {"isomer_shift_mm_per_s": -0.57, "quadrupole_coupling_mm_per_s": 0}}}, "ground_state": {"method": "r²SCAN", "program": "dft", "energy_above_hull_meV_per_atom": 0, "magnetic_order": "none"}, "notes_on_the_results": {"notes": ["By Löwdin's projections, Ru's d orbitals hold 7.63 electrons. These counts move charge from anions to cations, so they compare only between sites with like neighbours, and to about 0.03 electron."]}, "run_times": {"this_property": ["r²SCAN single point with electric field gradients, 2 runs (4 atoms): 20 s (19×19×19 k-mesh) and 32 s (25×25×25 k-mesh) on 4 vCPUs (AMD EPYC).", "r²SCAN single point (4 atoms, 15×15×15 k-mesh): 15 s on 4 vCPUs (AMD EPYC).", "Together these used 4.5 vCPU-minutes."]}}